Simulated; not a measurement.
{"formula": "Sc2Mn3Si5", "space_group": "Ibam", "property": "relaxed structure and formation energy", "method": {"name": "r²SCAN", "program": "dft", "known_error": "On magnetic metals in our tests, it missed measured formation enthalpies by 0.08 eV per atom and volumes by 2% on average. Its competing phases and elements may have used any of our builds. Put on one zero, their energies agreed within 0.13 meV per atom in nine of ten, but about one magnetic run in fifty ended in another state."}, "notes": ["A learned potential took the relaxation's first steps, and DFT finished it. No distortion of lower symmetry was looked for, except any that an order of spins or orbitals brings, so the crystal may be unstable against one.", "The hull is built from a list of measured and predicted phases of these elements, in the same method. Most of those were relaxed by a learned potential and then loosely by DFT, which in a few left the potential's cell as it was.", "In our tests the cohesive energies of 22 transition metals missed by 0.4 eV per atom on average, and a compound carries its elements' errors in proportion.", "The states at the Fermi level are averaged over about 0.1 eV.", "A label such as Mn1 counts that element's sites, in the structure's order.", "The formation energy is relative to hcp Sc (ferromagnetic in r²SCAN, unlike the real metal; the moments lower that metal by about 40 meV per Sc atom), antiferromagnetic δ-Mn (lower in r²SCAN than its usual form) and diamond Si.", "Our list of phases has no other structure of this formula, so none was compared.", "r²SCAN can give a metal moments that are too large, or that the real one lacks, and can choose the wrong order."], "structure": {"cell": {"a": 9.185, "b": 11.914, "c": 5.211}, "sites": [["Sc", "8j", 0.234, 0.3568, 0], ["Mn", "4a", 0, 0, 0.25], ["Mn", "8j", 0.0794, 0.6483, 0], ["Si", "4b", 0.5, 0, 0.25], ["Si", "8g", 0, 0.2043, 0.25], ["Si", "8j", 0.1854, 0.0917, 0]], "relaxed_in": "r²SCAN", "before_relaxation": {"source": "a guess, made by putting other elements into another crystal's structure, and relaxing or resizing it with learned potentials", "space_group": "Ibam", "cell": {"a": 9.099, "b": 11.929, "c": 5.222}, "sites": [["Sc", "8j", 0.233, 0.3559, 0], ["Mn", "4a", 0, 0, 0.25], ["Mn", "8j", 0.0781, 0.6502, 0], ["Si", "4b", 0.5, 0, 0.25], ["Si", "8g", 0, 0.2039, 0.25], ["Si", "8j", 0.1862, 0.0906, 0]]}}, "values": {"formation_energy_eV_per_atom": -0.509, "energy_above_hull_meV_per_atom": 38, "cohesive_energy_eV_per_atom": 4.62, "band_gap_eV": 0.0, "states_at_fermi_level_per_eV_per_atom": 0.23, "unenhanced_sommerfeld_coefficient_mJ_per_K2_per_mol_of_atoms": 0.55, "density_g_per_cm3": 4.6, "volume_Å3_per_atom": 14.26, "magnetic_order": "ferrimagnetic", "kind_of_order_is_decided_in_this_method": true, "net_moment_μB_per_formula_unit": 0.64, "dimensions_of_bonding": 3, "is_polar": false, "nearest_neighbours_Å": {"Mn–Si": 2.26, "Sc–Si": 2.78}, "neighbours": {"Sc": "10 Si at 2.78 to 3.19 Å, 6 Mn at 2.88 to 3.25 Å and 2 Sc at 3.65 Å", "Mn1": "6 Si (4 at 2.41 and 2 at 2.43 Å), 2 Mn at 2.61 Å and 4 Sc at 3.25 Å", "Mn2": "5 Si (1 at 2.26 and 4 at 2.31 Å), 4 Sc (1 at 2.88, 2 at 2.97 and 1 at 3.02 Å) and 2 Mn at 2.99 Å", "Si1": "4 Mn at 2.31 Å, 2 Si at 2.61 Å and 4 Sc at 3.04 Å", "Si2": "3 Mn (2 at 2.31 and 1 at 2.43 Å), 4 Si (2 at 2.53 and 2 at 2.61 Å) and 4 Sc (2 at 2.86 and 2 at 3.10 Å)", "Si3": "3 Mn (1 at 2.26 and 2 at 2.41 Å), 2 Si at 2.53 Å and 4 Sc (2 at 2.78, 1 at 2.90 and 1 at 3.19 Å)"}, "lowest_mixture_of_other_formulas": [{"formula": "MnSi", "space_group": "P2_13", "share_of_atoms": 0.6, "formation_energy_eV_per_atom": -0.332, "structure_is_from": "the Materials Project"}, {"formula": "ScSi", "space_group": "Cmcm", "share_of_atoms": 0.4, "formation_energy_eV_per_atom": -0.87, "structure_is_from": "the Materials Project"}], "energy_above_that_mixture_meV_per_atom": 38}, "notes_on_the_results": {"notes": ["The relaxed crystal is itself among the listed phases, one built by analogy with a form of Sc₂Co₃Si₅.", "Its electrons could fill whole bands, but these overlap the next by at least 0.75 eV."]}, "run_times": {"relaxation_and_ground_state": ["The learned potential PET-OMat, first guess at the structure, which DFT may not use (20 atoms): 14 s on 4 vCPUs (AMD EPYC).", "r²SCAN single point (20 atoms, 45 k-points, spin-polarised): 26 s on 4 vCPUs (AMD EPYC).", "r²SCAN single point, 27 runs: from 7 s (20 atoms, 192 k-points, light settings) to 86 s (20 atoms, 192 k-points, spin-polarised, light settings) on 16 vCPUs (AMD EPYC), summing to 11 min.", "r²SCAN relaxation, 5 runs (20 atoms, spin-polarised): from 25 s (135 k-points, 8 steps) to 74 s (144 k-points, 6 steps) on 16 vCPUs (AMD EPYC), summing to 3.2 min.", "r²SCAN single point, 3 runs (spin-polarised, light settings): from 48 s (40 atoms, 96 k-points) to 2.6 min (20 atoms, 192 k-points) on 16 vCPUs (AMD EPYC), summing to 4.8 min.", "r²SCAN relaxation (20 atoms, 144 k-points, spin-polarised, 6 steps): 4.8 min on 16 vCPUs (AMD EPYC).", "r²SCAN single point with band energies, 3 runs (20 atoms, 360 k-points, spin-polarised): from 28 s (bands at 25 k-points) to 30 s (bands at 161 k-points) on 16 vCPUs (AMD EPYC), summing to 87 s.", "Together these used 6.9 vCPU-hours."]}}